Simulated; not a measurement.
{"formula": "CaFe2Cu2Al8", "space_group": "I4/mmm", "property": "random alloy", "of": {"alloy": "Ca(Fe1-xCux)4Al8", "x": 0.5}, "method": {"name": "r²SCAN on a special quasirandom cell of 52 atoms, at 0 K and without the entropy of mixing", "program": "The DFT code, and icet 4.0 for the arrangement", "known_error": "We have no test on such alloys, and in our tests on eight alloys of two metals, the mixing energy missed the measured or fitted one by 17 meV per atom on average, and by 48 in Cu–Au."}, "notes": ["In our tests on metals, r²SCAN made strong magnets' moments 14% too large on average, and gave moments to many that have no magnetic order, which can also shift a mixing energy.", "The distances are means over each shared site's 10 nearest atoms.", "r²SCAN puts the magnetic metals Cr, Fe and Co too low in energy beside many of their compounds, so one that has been made can seem unstable, most of all where that element is among its competing phases. In our tests, the formation energies of CoSb, Co₂P, Zr₂Co, HfCo₂, FeGe, FeSi and Cr₃Si lay about 0.1 to 0.2 eV per atom above measured ones, but those of Pt's alloys with Cr or Fe (CrPt₃, FePt, FePt₃ and Fe₃Pt) lay about as far below."], "values": {"mixing_energy_meV_per_atom": 10.2, "interaction_parameter_eV_per_shared_site": 0.133, "formation_energy_eV_per_atom": -0.285, "net_spin_moment_μB_per_atom": 0.28, "mean_sizes_of_spin_moments_in_atomic_spheres_μB": {"Fe": 2.04}, "density_g_per_cm3": 4.23, "volume_Å3_per_atom": 14.94, "volume_above_vegards_law_percent": -0.2, "mean_nearest_neighbour_distances_Å": {"Fe–Fe": 2.48, "Fe–Cu": 2.57, "Fe–Al": 2.58, "Cu–Cu": 2.54, "Cu–Al": 2.62}}, "structure": {"cell": {"a": 8.748, "c": 5.076}, "sites": [["Ca", "2a", 0, 0, 0], [{"Fe": 0.5, "Cu": 0.5}, "8f", 0.25, 0.25, 0.25], ["Al", "8i", 0.3451, 0, 0], ["Al", "8j", 0.276, 0.5, 0]], "relaxed_in": "r²SCAN", "starting_structure": "one between the relaxed CaFe4Al8 and CaCu4Al8, both begun in the structure of CaFe4Al8, which is a calculated one from the Materials Project"}, "ground_state": {"method": "r²SCAN", "program": "dft", "energy_above_hull_meV_per_atom": 16}, "notes_on_the_results": {"notes": ["Among measured and predicted phases the hull is of CaCu2Al5 (Immm), FeAl2 (I4/mmm), CaFe4Al8 (I4/mmm) and CaCu6Al5 (Fddd), and lies 6 meV per atom below the end members in this structure, from which the mixing energy is taken.", "The mixing energy takes the end members on the cell's own k-points, and would be 10.5 meV per atom with them on their usual meshes. In our tests on small cells of metals, the k-points left errors of up to 4 meV per atom in the mixing energy.", "The cell's spins were started in the ferromagnetic order that was found for CaFe4Al8. No other start was tried, so a lower state may exist, and a real alloy's spins may be disordered. The mixing energy is taken from each end member's own lowest state, which for CaCu4Al8 has no moments.", "The structure is the supercell's average, in CaFe4Al8's symmetry, and the atoms lie up to 0.08 Å from its sites. A learned potential took the relaxation's first steps, and DFT finished it.", "The formation energy is relative to fcc Ca, fcc Cu, ferromagnetic bcc Fe and fcc Al."]}, "run_times": {"this_property": ["r²SCAN single point, 5 runs (13 atoms): from 4 s (256 k-points, light settings) to 24 s (256 k-points, spin-polarised, light settings) on 4 vCPUs, summing to 68 s.", "r²SCAN single point, 13 runs (spin-polarised): from 7 s (13 atoms, 256 k-points, light settings) to 71 s (26 atoms, 320 k-points) on 16 vCPUs, summing to 4.1 min.", "r²SCAN single point, 3 runs (spin-polarised): from 3 s (26 atoms, 128 k-points, light settings) to 5 s (52 atoms, 160 k-points) on one H100 GPU, summing to 11 s.", "r²SCAN relaxation, 2 runs (13 atoms, spin-polarised): 22 s (180 k-points, 6 steps) and 48 s (640 k-points, 5 steps) on 4 vCPUs.", "r²SCAN relaxation, 4 runs (spin-polarised): from 12 s (26 atoms, 90 k-points, 5 steps) to 35 s (52 atoms, 60 k-points, 4 steps) on 16 vCPUs, summing to 1.8 min.", "r²SCAN single point (13 atoms, 256 k-points, spin-polarised, light settings): 10 s on 16 vCPUs (AMD EPYC).", "r²SCAN single point with band energies (13 atoms, 640 k-points, bands at 140 k-points, spin-polarised): 3 s on one H100 GPU.", "The learned potential PET-MAD, first guess at the structure, which DFT may not use (13 atoms): 13 s on 4 vCPUs (AMD EPYC).", "r²SCAN single point, 5 runs (13 atoms): from 14 s (45 k-points, spin-polarised) to 31 s (256 k-points, spin-polarised, light settings) on 4 vCPUs (Intel Xeon), summing to 2.0 min.", "r²SCAN single point, 3 runs: from 29 s (13 atoms, 480 k-points) to 6.7 min (52 atoms, 120 k-points, spin-polarised) on 16 vCPUs (Intel Xeon), summing to 10 min.", "r²SCAN relaxation, 3 runs: from 14 s (13 atoms, 180 k-points, 4 steps) to 11 min (52 atoms, 60 k-points, spin-polarised, 5 steps) on 16 vCPUs (Intel Xeon), summing to 11 min.", "r²SCAN single point with band energies (13 atoms, 256 k-points, bands at 140 k-points): 16 s on 16 vCPUs (Intel Xeon).", "The learned potential PET-OMat, relaxations of the shaken end members, with the choice of their supercell (52 atoms): 15 s on 4 vCPUs (Intel Xeon).", "icet and the learned potential PET-OMat, search for a special quasirandom structure, and its relaxation to start DFT from (52 atoms): 18 s on 4 vCPUs (Intel Xeon).", "Together these used 7.7 vCPU-hours and 15 s of an H100.", "Its runs, timed or not, include those on its pure end members."]}}